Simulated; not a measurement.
{"formula": "CuMnPdO4", "space_group": "Imma", "property": "magnetic ground state among collinear orders", "method": {"name": "r²SCAN+U (U = 3 eV on Cu and 1.7 eV on Mn)", "program": "dft", "known_error": "On oxides and halides with a U in our tests, it told rightly whether a magnet has a net moment or is an antiferromagnet in 158 of 184, missed measured ordered moments by 0.3 μB on average, and gave an order to 10 of 11 that really have none. Its competing phases and elements may have used one too. Put on one zero, their energies agreed within 0.13 meV per atom in nine of ten, but about one magnetic run in fifty ended in another state."}, "notes": ["The moments are spins alone, and a site's is that within a sphere whose radius is about 0.4 of its atom's shortest bond.", "A label such as O2 counts that element's sites, in the structure's order.", "In our tests on oxides, the gap in r²SCAN with a U missed measured ones by 0.5 eV on average, and was about as often too wide as too narrow."], "caution": "Some of these results are doubtful; see the notes after them.", "structure": {"cell": {"a": 5.797, "b": 6.034, "c": 8.843}, "sites": [["Cu", "4e", 0, 0.25, 0.641], ["Mn", "4c", 0.25, 0.25, 0.25], ["Pd", "4a", 0, 0, 0], ["O", "8h", 0, 0.0328, 0.2295], ["O", "8i", 0.2329, 0.25, 1.0012]], "relaxed_in": "r²SCAN+U (U = 3 eV on Cu and 1.7 eV on Mn)", "starting_structure": "a calculated one from the Alexandria database"}, "values": {"magnetic_order": "antiferromagnetic", "kind_of_order_is_decided_in_this_method": true, "net_moment_μB_per_formula_unit": 0.0, "site_moments_μB": {"Mn": [3.43, -3.43], "O2": [0.05, -0.05]}, "list_of_orders": [{"order": "the ground state's order (spins opposed in all of the Mn–Mn pairs at 2.91 Å and all at 5.35 Å)", "energy_meV_per_magnetic_atom": -30}, {"order": "spins opposed in all of the Mn–Mn pairs at 2.91 Å and half at 5.35 Å", "energy_meV_per_magnetic_atom": -28}, {"order": "spins opposed in all of the Mn–Mn pairs at 2.91 Å and none at 5.35 Å", "energy_meV_per_magnetic_atom": -24}, {"order": "spins opposed in half of the Mn–Mn pairs at 2.91 Å and half at 5.35 Å", "energy_meV_per_magnetic_atom": -13.7}, {"order": "parallel spins", "energy_meV_per_magnetic_atom": 0}]}, "ground_state": {"method": "r²SCAN+U", "program": "dft", "energy_above_hull_meV_per_atom": 103}, "notes_on_the_results": {"notes": ["By their coarse meshes of k-points, the list's energies can be several meV off.", "Spins are opposed in all of the Mn–Mn pairs at 2.90 Å. The spins form alternating (101) layers, 2.4 Å apart.", "This is the lowest state found from 12 collinear starts. The list's distances and energies, per Mn, are from rougher runs with fewer k-points, on the structure relaxed from parallel spins. With the two compared states relaxed and with the full k-points, this state lies 30 meV per Mn below parallel spins. The list leaves out further states, from +0.5 up. In the list, the state at 0 is a metal.", "The electrons with a U may settle in several states, and this is the lowest that a search found in this cell."]}}